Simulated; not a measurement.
{"formula": "Ca2SiS4", "space_group": "Pnma", "property": "surface energy and band edges", "of": {"face": "(1 0 0)", "termination": "Ca, with 2 S at 0.81 Å beneath it as cut"}, "method": {"name": "r²SCAN on a slab, with HSE06 for the band edges that are marked so", "program": "dft", "known_error": "In our tests on ten faces, ionisation energies were on average 0.4 eV off in HSE06 and 0.8 in r²SCAN, and up to 1.1 and 1.7 too low (MgO), and seven faces' affinities 0.3 and 0.4 eV off on average, and up to 0.9 and 1.2; the surface energy is untested."}, "notes": ["The band edges are the crystal's own, and leave out the face's states in the gap.", "The cut breaks 11.8 Ca–S (2.84 to 2.86 Å) bonds per nm², for the two new faces together.", "The slab is bare and stoichiometric. A learned potential (PET-OMat) chose its cut and starting positions, from which r²SCAN relaxed it, with its middle held. A reconstruction may have been missed.", "The remaining notes are on the crystal's structure and ground state.", "The gap in r²SCAN is typically 20 to 30% too narrow, by our tests."], "caution": "Some of these results are doubtful; see the notes after them.", "structure": {"cell": {"a": 13.585, "b": 8.19, "c": 6.218}, "sites": [["Ca", "4a", 0, 0, 0], ["Ca", "4c", 0.227, 0.25, 0.4828], ["Si", "4c", 0.4067, 0.25, 0.9055], ["S", "4c", 0.0532, 0.25, 0.7223], ["S", "4c", 0.4074, 0.25, 0.2455], ["S", "8d", 0.167, 0.5438, 0.2688]], "relaxed_in": "r²SCAN", "starting_structure": "a calculated one from the Materials Project", "slab": {"atoms": 56, "thickness_A": 27.2, "surface_cell": {"a": 6.22, "b": 8.19, "gamma": 90.0}}}, "values": {"surface_energy_J_per_m2": 0.6, "ionisation_energy_eV": 6.68, "electron_affinity_eV": 3.14, "ionisation_energy_hse06_eV": 7.13, "electron_affinity_hse06_eV": 2.87, "gap_at_face_eV": 2.72, "filled_surface_states_above_valence_top_eV": 0.82, "tensile_surface_stress_averaged_over_directions_N_per_m": -1.5, "outer_atoms_move_out_from_slab_middle_A": {"Ca": -1.28}}, "ground_state": {"method": "r²SCAN", "program": "dft", "energy_above_hull_meV_per_atom": 0, "magnetic_order": "none"}, "notes_on_the_results": {"notes": ["Relaxing moves Ca atoms by up to 1.5 Å, so the values are of a face that has rearranged, and may no longer end as it was cut.", "The remaining notes are on the crystal's structure and ground state.", "Learned potentials relaxed some other structures of this formula and put them higher, and DFT didn't calculate them, so one may still be lower."]}, "run_times": {"this_property": ["The learned potential PET-OMat, first guess at the structure, which DFT may not use (28 atoms): 8 s on 4 vCPUs (AMD EPYC).", "The learned potential PET-OMat, screening and relaxations of candidate slabs, 3 runs (at most 128 atoms): from 46 s (1 face) to 12 min (13 faces) on 16 vCPUs, summing to 15 min.", "r²SCAN relaxation in a fixed cell, 6 runs (cell with vacuum): from 16 s (28 atoms, 6 k-points, 4 steps) to 6.0 min (168 atoms, 4 k-points, 9 steps) on 16 vCPUs (Intel Xeon), summing to 14 min.", "r²SCAN single point, 3 runs (28 atoms): from 14 s (24 k-points) to 35 s (4 k-points, cell with vacuum) on 4 vCPUs, summing to 71 s.", "r²SCAN single point, 8 runs (cell with vacuum): from 23 s (112 atoms, 1 k-point) to 2.3 min (168 atoms, 4 k-points) on 16 vCPUs, summing to 9.7 min.", "r²SCAN single point, 3 runs: from 40 s (28 atoms, 24 k-points) to 61 s (28 atoms, 32 k-points) on 4 vCPUs (Intel Xeon), summing to 2.4 min.", "r²SCAN single point (112 atoms, 4 k-points, cell with vacuum): 1.9 min on 16 vCPUs (AMD EPYC).", "r²SCAN single point with band energies, 3 runs (cell with vacuum): from 65 s (56 atoms, 12 k-points, bands at 16 k-points) to 11 min (168 atoms, 4 k-points, bands at 12 k-points) on 16 vCPUs, summing to 18 min.", "r²SCAN single point with band energies, 2 runs (28 atoms, bands at 1 k-point): 9 s (8 k-points) and 12 s (18 k-points) on 4 vCPUs (AMD EPYC).", "HSE06 single point with band energies (28 atoms, 8 k-points, bands at 1 k-point): 17 s on 16 vCPUs (AMD EPYC).", "HSE06 single point, 3 runs (cell with vacuum): from 43 s (28 atoms, 4 k-points) to 1.9 min (112 atoms, 1 k-point) on 16 vCPUs, summing to 3.6 min.", "r²SCAN relaxation in a fixed cell (112 atoms, 4 k-points, cell with vacuum, 5 steps): 6 s on one H100 GPU.", "Together these used 17 vCPU-hours and 6 s of an H100.", "These runs were for 4 cuts of its faces together."]}}